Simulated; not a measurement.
{"formula": "CaScAg6", "space_group": "C2/m", "property": "plasma frequency and Fermi velocity", "method": {"name": "r²SCAN", "program": "The DFT code and BoltzTraP2 26.3.1", "known_error": "In our tests on 28 metals, its plasma frequencies missed the measured ones by 13% in the median and were mostly too high, most of all in the magnets Fe and FeSn, at 1.7 and 2.6 times the measured."}, "notes": ["BoltzTraP2 interpolated the bands from 3032 irreducible k-points. The sums over the Fermi surface are at 300 K, without spin–orbit coupling. The plasma frequency is Drude's, unscreened. All electrons are taken to have one mean free path λ, which isn't calculated. Correlations that make electrons heavier are left out."], "structure": {"cell": {"a": 9.426, "b": 4.229, "c": 8.608, "beta": 116.78}, "sites": [["Ca", "2a", 0, 0, 0], ["Sc", "2c", 0, 0, 0.5], ["Ag", "4i", 0.2427, 0, 0.8619], ["Ag", "4i", 0.2524, 0, 0.3825], ["Ag", "4i", 0.498, 0, 0.2599]], "relaxed_in": "r²SCAN", "starting_structure": "a calculated one from the Alexandria database"}, "values": {"plasma_frequency_eV": 4.57, "rms_fermi_velocity_1e5_m_per_s": 5.69, "resistivity_times_mean_free_path_1e-16_ohm_m2": 14.6, "lowest_plasma_frequency_eV": 4.01, "highest_plasma_frequency_eV": 4.99, "resistivity_times_mean_free_path_along_best_axis_1e-16_ohm_m2": 12.4, "resistivity_times_mean_free_path_along_worst_axis_1e-16_ohm_m2": 18.2}, "ground_state": {"method": "r²SCAN", "program": "dft", "energy_above_hull_meV_per_atom": 67, "magnetic_order": "none"}, "notes_on_the_results": {"notes": ["The plasma frequency is 4.99 eV along b, 4.65 at 2° from [10−1] and 4.01 at 4° from [101], with a root mean square of 4.57. On their own k-mesh, these sums have 0.47 states per eV and atom at the Fermi level.", "The resistivity times λ is 12.4 × 10⁻¹⁶ Ω m² along b, 14.3 at 4° from [10−1] and 18.2 at 10° from [101], with a harmonic mean of 14.6."]}, "run_times": {"this_property": ["r²SCAN single point with band energies, 9 runs (8 atoms, 288 k-points): from 7 s (bands at 320 k-points) to 42 s (bands at 1,018 k-points) on 16 vCPUs, summing to 3.6 min.", "BoltzTraP2, band interpolation and Boltzmann transport, 4 runs (8 atoms, 5 bands): from 6 s (134 irreducible k-points) to 46 s (3,032 irreducible k-points) on 4 vCPUs (AMD EPYC), summing to 69 s.", "Together these used 63 vCPU-minutes."]}}